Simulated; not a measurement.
{"series": "Wet etching by H₃PO₄, with no further water molecules: SiF₃ bound to another Si through O", "what_changes": "the group that leaves", "about": "These values are gathered from the members' own records, and the series may have further members that aren't given here. A pair of members is compared in the methods that have both. The methods disagree on it if two put it in opposite orders, each by more than any stated margin, and it's otherwise too close to tell if one is within that margin. Signs are counted likewise. A percentage is null where the mean size is within the margin. Agreement between methods doesn't show that they're right.", "quantities": [{"quantity": "the free-energy barrier at 25 °C, in kJ/mol, as the largest rise from the separate reactants, their complex or an intermediate", "methods_and_checks": ["Each cluster is a free molecule, whose name gives the bond that breaks after a dash, or as atoms 1 and 2 of its SMILES, and one step's rate isn't a film's etch rate. The functionals' values are def2-TZVPD single points by PySCF 2.15.1, in SMD water unless another continuum is named, on B3LYP-D4's structures, which a learned potential proposed, and with B3LYP-D4's vibrations. Any CCSD(T) is Psi4 1.11's DLPNO, with MP2's correction to the basis limit and ωB97M-V's solvation. The separate reactants are the cluster alone, and the etchant with its waters, each at 1 mol/L but for water, which is pure. Every method's barrier is along the path whose top is the lowest found by ωB97M-V, though it may start from a minimum beside that path, and every method's highest free energy is on that same path, which needn't be the lowest by the other methods. These calculations missed their check against measurements. ωB97M-V's barriers are 13 kJ/mol (17%) off on average for molecules in water, and order 49 of 53 clearly different pairs rightly, but its differences are about as far off as the measured ones are large. Against films' etch rates it's 27 kJ/mol (30%) off for Si, Ge and their compounds, and 44 (54%) too low for metals' oxides. It orders only 24 of 35 clear pairs of films rightly, and wrongly makes nitride faster than silica in dilute HF, and Ge slower than Si in H₂O₂."], "members": [{"member": "SiF₃–OSiH₃", "note": "Associative.", "ωB97M-V": 56.0, "PBE0-D3(BJ)": 57.3, "r²SCAN-D4": 53.5, "LC-ωPBE-D3(BJ)": 58.3, "CCSD(T)": 62.0, "ωB97M-V in C-PCM": 55.9}, {"member": "SiF₃–OSi(OH)₃", "note": "Associative.", "ωB97M-V": 56.2, "PBE0-D3(BJ)": 57.9, "r²SCAN-D4": 54.9, "LC-ωPBE-D3(BJ)": 57.4, "ωB97M-V in C-PCM": 59.6}], "agreement": {"margin": 4.0, "all methods": {"on_each_member's_sign": {"agree": 2, "disagree": 0}, "on_each_pair's_order": {"agree": 0, "disagree": 0, "too_close_to_tell": 1}}, "PBE0-D3(BJ) against ωB97M-V": {"on_each_member's_sign": {"agree": 2, "disagree": 0}, "on_each_pair's_order": {"agree": 0, "disagree": 0, "too_close_to_tell": 1}, "mean_difference": 1.5, "mean_absolute_difference_as_percent_of_the_mean_size": 2.7, "mean_absolute_difference_in_changes_between_members_as_percent_of_their_mean_size": null}, "r²SCAN-D4 against ωB97M-V": {"on_each_member's_sign": {"agree": 2, "disagree": 0}, "on_each_pair's_order": {"agree": 0, "disagree": 0, "too_close_to_tell": 1}, "mean_difference": -1.9, "mean_absolute_difference_as_percent_of_the_mean_size": 3.4, "mean_absolute_difference_in_changes_between_members_as_percent_of_their_mean_size": null}, "LC-ωPBE-D3(BJ) against ωB97M-V": {"on_each_member's_sign": {"agree": 2, "disagree": 0}, "on_each_pair's_order": {"agree": 0, "disagree": 0, "too_close_to_tell": 1}, "mean_difference": 1.75, "mean_absolute_difference_as_percent_of_the_mean_size": 3.1, "mean_absolute_difference_in_changes_between_members_as_percent_of_their_mean_size": null}, "ωB97M-V in C-PCM against ωB97M-V": {"on_each_member's_sign": {"agree": 2, "disagree": 0}, "on_each_pair's_order": {"agree": 0, "disagree": 0, "too_close_to_tell": 1}, "mean_difference": 1.65, "mean_absolute_difference_as_percent_of_the_mean_size": 3.1, "mean_absolute_difference_in_changes_between_members_as_percent_of_their_mean_size": null}}}, {"quantity": "the path's highest free energy above the separate reactants at 25 °C, in kJ/mol", "methods_and_checks": ["Each cluster is a free molecule, whose name gives the bond that breaks after a dash, or as atoms 1 and 2 of its SMILES, and one step's rate isn't a film's etch rate. The functionals' values are def2-TZVPD single points by PySCF 2.15.1, in SMD water unless another continuum is named, on B3LYP-D4's structures, which a learned potential proposed, and with B3LYP-D4's vibrations. Any CCSD(T) is Psi4 1.11's DLPNO, with MP2's correction to the basis limit and ωB97M-V's solvation. The separate reactants are the cluster alone, and the etchant with its waters, each at 1 mol/L but for water, which is pure. Every method's barrier is along the path whose top is the lowest found by ωB97M-V, though it may start from a minimum beside that path, and every method's highest free energy is on that same path, which needn't be the lowest by the other methods. These calculations missed their check against measurements. ωB97M-V's barriers are 13 kJ/mol (17%) off on average for molecules in water, and order 49 of 53 clearly different pairs rightly, but its differences are about as far off as the measured ones are large. Against films' etch rates it's 27 kJ/mol (30%) off for Si, Ge and their compounds, and 44 (54%) too low for metals' oxides. It orders only 24 of 35 clear pairs of films rightly, and wrongly makes nitride faster than silica in dilute HF, and Ge slower than Si in H₂O₂."], "members": [{"member": "SiF₃–OSiH₃", "ωB97M-V": 56.0, "PBE0-D3(BJ)": 57.3, "r²SCAN-D4": 53.5, "LC-ωPBE-D3(BJ)": 58.3, "CCSD(T)": 62.0, "ωB97M-V in C-PCM": 55.9}, {"member": "SiF₃–OSi(OH)₃", "ωB97M-V": 56.2, "PBE0-D3(BJ)": 57.9, "r²SCAN-D4": 54.9, "LC-ωPBE-D3(BJ)": 57.4, "ωB97M-V in C-PCM": 59.6}], "agreement": {"margin": 4.0, "all methods": {"on_each_member's_sign": {"agree": 2, "disagree": 0}, "on_each_pair's_order": {"agree": 0, "disagree": 0, "too_close_to_tell": 1}}, "PBE0-D3(BJ) against ωB97M-V": {"on_each_member's_sign": {"agree": 2, "disagree": 0}, "on_each_pair's_order": {"agree": 0, "disagree": 0, "too_close_to_tell": 1}, "mean_difference": 1.5, "mean_absolute_difference_as_percent_of_the_mean_size": 2.7, "mean_absolute_difference_in_changes_between_members_as_percent_of_their_mean_size": null}, "r²SCAN-D4 against ωB97M-V": {"on_each_member's_sign": {"agree": 2, "disagree": 0}, "on_each_pair's_order": {"agree": 0, "disagree": 0, "too_close_to_tell": 1}, "mean_difference": -1.9, "mean_absolute_difference_as_percent_of_the_mean_size": 3.4, "mean_absolute_difference_in_changes_between_members_as_percent_of_their_mean_size": null}, "LC-ωPBE-D3(BJ) against ωB97M-V": {"on_each_member's_sign": {"agree": 2, "disagree": 0}, "on_each_pair's_order": {"agree": 0, "disagree": 0, "too_close_to_tell": 1}, "mean_difference": 1.75, "mean_absolute_difference_as_percent_of_the_mean_size": 3.1, "mean_absolute_difference_in_changes_between_members_as_percent_of_their_mean_size": null}, "ωB97M-V in C-PCM against ωB97M-V": {"on_each_member's_sign": {"agree": 2, "disagree": 0}, "on_each_pair's_order": {"agree": 0, "disagree": 0, "too_close_to_tell": 1}, "mean_difference": 1.65, "mean_absolute_difference_as_percent_of_the_mean_size": 3.1, "mean_absolute_difference_in_changes_between_members_as_percent_of_their_mean_size": null}}}, {"quantity": "the free energy of the whole reaction with the neutral reagent, between separate molecules with no explicit water at 25 °C, in kJ/mol", "methods_and_checks": ["Each cluster is a free molecule, whose name gives the bond that breaks after a dash, or as atoms 1 and 2 of its SMILES, and one step's rate isn't a film's etch rate. The functionals' values are def2-TZVPD single points by PySCF 2.15.1, in SMD water unless another continuum is named, on B3LYP-D4's structures, which a learned potential proposed, and with B3LYP-D4's vibrations. Any CCSD(T) is Psi4 1.11's DLPNO, with MP2's correction to the basis limit and ωB97M-V's solvation. The separate reactants are the cluster alone, and the etchant with its waters, each at 1 mol/L but for water, which is pure.", "Against eight measured equilibria, ωB97M-V's net reactions are 28 kJ/mol (109%) too favourable for the four in which HF replaces a borate's OH, and 6 (47%) off on average for the rest."], "members": [{"member": "SiF₃–OSiH₃", "ωB97M-V": 25.9, "PBE0-D3(BJ)": 25.7, "r²SCAN-D4": 24.9, "LC-ωPBE-D3(BJ)": 26.6, "CCSD(T)": 26.6, "ωB97M-V in C-PCM": 27.4}, {"member": "SiF₃–OSi(OH)₃", "ωB97M-V": 23.7, "PBE0-D3(BJ)": 23.8, "r²SCAN-D4": 23.9, "LC-ωPBE-D3(BJ)": 24.0, "CCSD(T)": 24.0, "ωB97M-V in C-PCM": 25.8}], "agreement": {"margin": 4.0, "all methods": {"on_each_member's_sign": {"agree": 2, "disagree": 0}, "on_each_pair's_order": {"agree": 0, "disagree": 0, "too_close_to_tell": 1}}, "PBE0-D3(BJ) against ωB97M-V": {"on_each_member's_sign": {"agree": 2, "disagree": 0}, "on_each_pair's_order": {"agree": 0, "disagree": 0, "too_close_to_tell": 1}, "mean_difference": -0.05, "mean_absolute_difference_as_percent_of_the_mean_size": 0.6, "mean_absolute_difference_in_changes_between_members_as_percent_of_their_mean_size": null}, "r²SCAN-D4 against ωB97M-V": {"on_each_member's_sign": {"agree": 2, "disagree": 0}, "on_each_pair's_order": {"agree": 0, "disagree": 0, "too_close_to_tell": 1}, "mean_difference": -0.4, "mean_absolute_difference_as_percent_of_the_mean_size": 2.4, "mean_absolute_difference_in_changes_between_members_as_percent_of_their_mean_size": null}, "LC-ωPBE-D3(BJ) against ωB97M-V": {"on_each_member's_sign": {"agree": 2, "disagree": 0}, "on_each_pair's_order": {"agree": 0, "disagree": 0, "too_close_to_tell": 1}, "mean_difference": 0.5, "mean_absolute_difference_as_percent_of_the_mean_size": 2.0, "mean_absolute_difference_in_changes_between_members_as_percent_of_their_mean_size": null}, "CCSD(T) against ωB97M-V": {"on_each_member's_sign": {"agree": 2, "disagree": 0}, "on_each_pair's_order": {"agree": 0, "disagree": 0, "too_close_to_tell": 1}, "mean_difference": 0.5, "mean_absolute_difference_as_percent_of_the_mean_size": 2.0, "mean_absolute_difference_in_changes_between_members_as_percent_of_their_mean_size": null}, "ωB97M-V in C-PCM against ωB97M-V": {"on_each_member's_sign": {"agree": 2, "disagree": 0}, "on_each_pair's_order": {"agree": 0, "disagree": 0, "too_close_to_tell": 1}, "mean_difference": 1.8, "mean_absolute_difference_as_percent_of_the_mean_size": 7.3, "mean_absolute_difference_in_changes_between_members_as_percent_of_their_mean_size": null}}}]}